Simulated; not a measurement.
{"formula": "AgGaAt4", "space_group": "I-4", "property": "refractive index and optical absorption", "method": {"name": "r²SCAN with spin–orbit coupling, by independent particles, with the shift that would give HSE06's gap without the coupling, and without excitons, local fields or phonons", "program": "dft", "known_error": "In our tests it missed 15 measured gaps of compounds of Tl, Pb or Bi by 0.4 eV on average, mostly too low, and eight refractive indices were 4% too high."}, "notes": ["Each transition is smeared by 0.1 eV, which limits how well an onset is placed.", "The remaining notes are on the crystal's structure and ground state.", "Nearly all the compounds of At from which the hull is built are copies of like elements' compounds, so a missing competing phase is likelier than usual.", "Spin–orbit coupling, left out unless a result names it, is strong in At. In our r²SCAN tests it raised four astatides' formation energies by 0.2 eV per At atom, lowered KAtF₄'s by as much, and narrowed the astatides' gaps by up to 0.9 eV.", "The gap in r²SCAN+rVV10 is typically 20 to 30% too narrow, by our tests.", "With spin–orbit coupling a gap in r²SCAN+rVV10 is usually too narrow, so it needn't be nearer the real one than the gap without."], "values": {"refractive_index_at_long_wavelengths": 2.48, "electronic_permittivity": 6.14, "refractive_index_at_589_nm": 2.89, "refractive_index_at_589_nm_by_polarisation": {"across c": 2.86, "along c": 2.93}, "birefringence_at_long_wavelengths": 0.018, "birefringence_at_589_nm": 0.065, "abbe_number": null, "onset_of_direct_absorption_at_1_per_μm_eV": 1.51, "onset_above_band_gap_eV": 0.06, "onset_of_direct_absorption_at_10_per_μm_eV": 2.23, "direct_absorption_at_589_nm_per_μm": 7.0, "efficiency_of_an_ideal_solar_cell_0.5_μm_thick_by_direct_absorption_percent": 30.5}, "structure": {"cell": {"a": 6.471, "c": 11.802}, "sites": [["Ag", "2a", 0, 0, 0], ["Ga", "2c", 0, 0.5, 0.25], ["At", "8g", 0.2204, 0.2349, 0.3748]], "relaxed_in": "r²SCAN+rVV10", "starting_structure": "a guess, made by putting other elements into another crystal's structure, with its cell estimated from like compounds, by learned potentials and a fit to DFT's volumes"}, "ground_state": {"method": "r²SCAN+rVV10", "program": "dft", "energy_above_hull_meV_per_atom": 0, "magnetic_order": "none"}, "notes_on_the_results": {"notes": ["Every transition is moved up by 0.45 eV, which without the coupling would make the least direct gap 2.27 eV, as in HSE06. The coupling narrows r²SCAN's least direct gap by 0.83 eV, to 0.99 eV, which the shift makes 1.44 eV. It narrows r²SCAN's band gap by 0.83 eV, and the same change turns the 2.27 eV in HSE06 into 1.44 eV.", "The polarisations' onsets lie close together: their spread, from where one reaches 1 per μm to where all do, is 0.05 eV.", "Up to 8 eV, the mean ε₂, smoothed by 0.1 eV, has peaks of 4.2 at 2.5 eV, 4.8 at 4.1 eV, 6.2 at 5.0 eV and 5.7 at 7.4 eV.", "Light of 589 nm lies above the direct gap, so the index there is the real part of a complex one, which we haven't tested and which can change fast with the wavelength. The mean index doesn't rise from 656 nm to 486, where it is 2.79 and 2.60, so it has no Abbe number.", "Sunlight (AM1.5G) offers 31.1 mA/cm² above the band gap of 1.44 eV, of which a film 500 nm thick on a mirror, with no reflection at its front, absorbs 28.9. With only the radiative loss of a perfect absorber with that gap, a film's efficiency would be 30.5%.", "Without the coupling, by the same functional and shift, absorption would reach 1 per μm at 2.31 eV, which is 0.04 eV above its band gap of 2.27 eV; the index at 589 nm would be 2.61; a film's efficiency would be 16.0%.", "HSE06's own gap with the coupling is 1.32 eV, where this spectrum takes 1.44."]}, "run_times": {"this_property": ["r²SCAN single point, 2 runs (6 atoms): 15 s (36 k-points) and 38 s (144 k-points) on 4 vCPUs (Intel Xeon).", "r²SCAN single point with band energies, 2 runs (6 atoms, 36 k-points): 19 s (bands at 3 k-points) and 54 s (bands at 49 k-points) on 4 vCPUs (Intel Xeon).", "HSE06 single point with band energies (6 atoms, 4×4×4 k-mesh, bands at 2 k-points): 1.7 min on 16 vCPUs (Intel Xeon).", "r²SCAN+SOC single point with band energies (6 atoms, 36 k-points, with a search for the band edges over many further k-points): 2.1 min on 16 vCPUs (AMD EPYC).", "r²SCAN+SOC single point with independent-particle optics (6 atoms, 5×5×5 k-mesh, 15×15×15 k-mesh for the optics, 84 empty bands): 28 min on 32 vCPUs (Intel Xeon).", "r²SCAN single point with independent-particle optics (6 atoms, 5×5×5 k-mesh, 15×15×15 k-mesh for the optics, 42 empty bands): 6.6 min on 16 vCPUs (Intel Xeon).", "r²SCAN single point with independent-particle optics (6 atoms, 75 k-points, 42 empty bands, k·p interpolation between the k-points): 3.7 min on 4 vCPUs (Intel Xeon).", "Together these used 18 vCPU-hours."]}}